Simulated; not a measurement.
{"formula": "Ba2TiSi2O8", "space_group": "P4bm", "property": "infrared spectrum", "method": {"name": "r²SCAN, from the harmonic vibrations at Γ and the Born charges", "program": "dft", "known_error": "In our tests of r²SCAN on 200 measured infrared and Raman lines of 41 crystals, half of the frequencies were within 1.6% and nine in ten within 7%, soft ones worst, but no intensity was compared with a measurement."}, "notes": ["By symmetry, the optical modes are 6B1 + 10B2, seen in Raman spectra alone; 11A1 + 20E, seen in both Raman and infrared spectra; and 8A2, seen in neither.", "Only a few kinds of bond are examined in naming a mode's motion, so it may also stretch others.", "The lines are at their harmonic, transverse frequencies. Stability away from Γ wasn't calculated. Intensities are areas, averaged over directions and for a mole of the formula as it's written. A relative one has the largest as 100, and is null where symmetry forbids the line. Brackets give the direction of the field that is absorbed. Only the main shares of the kinetic energy are given.", "The remaining notes are on the crystal's structure and ground state.", "In a wide-gap oxide of Ti, V, Nb, Ta, Mo or W, the gap in r²SCAN is typically 0 to 15% below the measured edge of absorption, by our tests."], "caution": "Some of these results are doubtful; see the notes after them.", "values": {"infrared_active_lines": 31, "strongest_line_cm-1": 907, "its_intensity_km_per_mol": 2516, "total_intensity_km_per_mol": 10058, "highest_polar_longitudinal_frequency_cm-1": 1093, "lines": [{"frequency_cm-1": 45, "symmetry": "B1", "relative_intensity": null, "raman_active": true, "kinetic_energy": "Ba 99%"}, {"frequency_cm-1": 58, "symmetry": "E (⊥ c)", "relative_intensity": 8, "raman_active": true, "kinetic_energy": "Ba 61%, O 28%"}, {"frequency_cm-1": 79, "symmetry": "A2", "relative_intensity": null, "raman_active": false, "kinetic_energy": "Ba 91%"}, {"frequency_cm-1": 81, "symmetry": "E (⊥ c)", "relative_intensity": 0, "raman_active": true, "kinetic_energy": "Ba 89%"}, {"frequency_cm-1": 92, "symmetry": "B2", "relative_intensity": null, "raman_active": true, "kinetic_energy": "Ba 99%"}, {"frequency_cm-1": 100, "symmetry": "A1 (∥ c)", "relative_intensity": 0, "raman_active": true, "kinetic_energy": "Ba 91%"}, {"frequency_cm-1": 112, "symmetry": "A2", "relative_intensity": null, "raman_active": false, "kinetic_energy": "O 72%, Ti 20%"}, {"frequency_cm-1": 117, "symmetry": "E (⊥ c)", "relative_intensity": 2, "raman_active": true, "kinetic_energy": "O 47%, Ba 32%, Ti 15%"}, {"frequency_cm-1": 119, "symmetry": "E (⊥ c)", "relative_intensity": 2, "raman_active": true, "kinetic_energy": "Ba 45%, O 38%"}, {"frequency_cm-1": 134, "symmetry": "A1 (∥ c)", "relative_intensity": 10, "raman_active": true, "kinetic_energy": "Ba 45%, O 32%, Ti 18%"}, {"frequency_cm-1": 145, "symmetry": "B2", "relative_intensity": null, "raman_active": true, "kinetic_energy": "O 61%, Si 30%"}, {"frequency_cm-1": 146, "symmetry": "B2", "relative_intensity": null, "raman_active": true, "kinetic_energy": "Ba 89%"}, {"frequency_cm-1": 158, "symmetry": "A2", "relative_intensity": null, "raman_active": false, "kinetic_energy": "O 80%"}, {"frequency_cm-1": 162, "symmetry": "E (⊥ c)", "relative_intensity": 4, "raman_active": true, "kinetic_energy": "O 72%, Si 16%"}, {"frequency_cm-1": 167, "symmetry": "B1", "relative_intensity": null, "raman_active": true, "kinetic_energy": "O 84%, Si 16%"}, {"frequency_cm-1": 186, "symmetry": "E (⊥ c)", "relative_intensity": 1, "raman_active": true, "kinetic_energy": "O 88%"}, {"frequency_cm-1": 197, "symmetry": "E (⊥ c)", "relative_intensity": 0, "raman_active": true, "kinetic_energy": "O 81%, Si 17%"}, {"frequency_cm-1": 218, "symmetry": "E (⊥ c)", "relative_intensity": 1, "raman_active": true, "kinetic_energy": "O 84%"}, {"frequency_cm-1": 221, "symmetry": "A1 (∥ c)", "relative_intensity": 2, "raman_active": true, "kinetic_energy": "O 69%"}, {"frequency_cm-1": 235, "symmetry": "A2", "relative_intensity": null, "raman_active": false, "kinetic_energy": "O 65%, Ti 26%"}, {"frequency_cm-1": 258, "symmetry": "A1 (∥ c)", "relative_intensity": 0, "raman_active": true, "kinetic_energy": "O 87%"}, {"frequency_cm-1": 267, "symmetry": "E (⊥ c)", "relative_intensity": 8, "raman_active": true, "kinetic_energy": "O 71%, Si 18%"}, {"frequency_cm-1": 268, "symmetry": "B2", "relative_intensity": null, "raman_active": true, "kinetic_energy": "O 87%"}, {"frequency_cm-1": 279, "symmetry": "A1 (∥ c)", "relative_intensity": 0, "raman_active": true, "kinetic_energy": "O 63%, Ti 27%"}, {"frequency_cm-1": 313, "symmetry": "E (⊥ c)", "relative_intensity": 1, "raman_active": true, "kinetic_energy": "O 83%"}, {"frequency_cm-1": 338, "symmetry": "E (⊥ c)", "relative_intensity": 0, "raman_active": true, "kinetic_energy": "O 62%, Ti 37%"}, {"frequency_cm-1": 341, "symmetry": "B1", "relative_intensity": null, "raman_active": true, "kinetic_energy": "O 94%"}, {"frequency_cm-1": 366, "symmetry": "B1", "relative_intensity": null, "raman_active": true, "kinetic_energy": "O 100%"}, {"frequency_cm-1": 373, "symmetry": "E (⊥ c)", "relative_intensity": 98, "raman_active": true, "kinetic_energy": "O 58%, Ti 38%"}, {"frequency_cm-1": 382, "symmetry": "E (⊥ c)", "relative_intensity": 0, "raman_active": true, "kinetic_energy": "O 86%"}, {"frequency_cm-1": 405, "symmetry": "B2", "relative_intensity": null, "raman_active": true, "kinetic_energy": "O 89%"}, {"frequency_cm-1": 445, "symmetry": "B2", "relative_intensity": null, "raman_active": true, "kinetic_energy": "O 95%"}, {"frequency_cm-1": 450, "symmetry": "A2", "relative_intensity": null, "raman_active": false, "kinetic_energy": "O 87%"}, {"frequency_cm-1": 468, "symmetry": "A1 (∥ c)", "relative_intensity": 2, "raman_active": true, "kinetic_energy": "O 95%"}, {"frequency_cm-1": 469, "symmetry": "B1", "relative_intensity": null, "raman_active": true, "kinetic_energy": "O 63%, Si 37%"}, {"frequency_cm-1": 471, "symmetry": "E (⊥ c)", "relative_intensity": 12, "raman_active": true, "kinetic_energy": "O 61%, Si 35%"}, {"frequency_cm-1": 490, "symmetry": "A2", "relative_intensity": null, "raman_active": false, "kinetic_energy": "O 51%, Si 42%"}, {"frequency_cm-1": 538, "symmetry": "E (⊥ c)", "relative_intensity": 0, "raman_active": true, "kinetic_energy": "O 60%, Si 25%, Ti 16%"}, {"frequency_cm-1": 569, "symmetry": "B2", "relative_intensity": null, "raman_active": true, "kinetic_energy": "O 80%, Si 19%"}, {"frequency_cm-1": 574, "symmetry": "E (⊥ c)", "relative_intensity": 3, "raman_active": true, "kinetic_energy": "O 60%, Si 21%, Ti 20%"}, {"frequency_cm-1": 580, "symmetry": "A1 (∥ c)", "relative_intensity": 13, "raman_active": true, "kinetic_energy": "O 70%, Si 28%"}, {"frequency_cm-1": 660, "symmetry": "A1 (∥ c)", "relative_intensity": 2, "raman_active": true, "kinetic_energy": "Si 59%, O 40%"}, {"frequency_cm-1": 670, "symmetry": "B2", "relative_intensity": null, "raman_active": true, "kinetic_energy": "Si 54%, O 46%"}, {"frequency_cm-1": 861, "symmetry": "A2", "relative_intensity": null, "raman_active": false, "kinetic_energy": "O 72%, Ti 26%", "motion": "stretches Ti–O"}, {"frequency_cm-1": 865, "symmetry": "A1 (∥ c)", "relative_intensity": 17, "raman_active": true, "kinetic_energy": "O 72%, Ti 27%", "motion": "stretches Ti–O"}, {"frequency_cm-1": 866, "symmetry": "E (⊥ c)", "relative_intensity": 42, "raman_active": true, "kinetic_energy": "O 84%, Si 15%", "motion": "stretches Si–O"}, {"frequency_cm-1": 881, "symmetry": "B1", "relative_intensity": null, "raman_active": true, "kinetic_energy": "O 59%, Si 41%", "motion": "stretches Si–O"}, {"frequency_cm-1": 907, "symmetry": "E (⊥ c)", "relative_intensity": 100, "raman_active": true, "kinetic_energy": "O 60%, Si 40%", "motion": "stretches Si–O"}, {"frequency_cm-1": 930, "symmetry": "B2", "relative_intensity": null, "raman_active": true, "kinetic_energy": "O 79%, Si 21%", "motion": "stretches Si–O"}, {"frequency_cm-1": 957, "symmetry": "A1 (∥ c)", "relative_intensity": 13, "raman_active": true, "kinetic_energy": "O 80%, Si 20%", "motion": "stretches Si–O"}, {"frequency_cm-1": 975, "symmetry": "E (⊥ c)", "relative_intensity": 15, "raman_active": true, "kinetic_energy": "O 74%, Si 26%", "motion": "stretches Si–O"}, {"frequency_cm-1": 1000, "symmetry": "B2", "relative_intensity": null, "raman_active": true, "kinetic_energy": "O 54%, Si 46%", "motion": "stretches Si–O"}, {"frequency_cm-1": 1018, "symmetry": "E (⊥ c)", "relative_intensity": 1, "raman_active": true, "kinetic_energy": "O 70%, Si 29%", "motion": "stretches Si–O"}, {"frequency_cm-1": 1035, "symmetry": "A2", "relative_intensity": null, "raman_active": false, "kinetic_energy": "O 67%, Si 32%", "motion": "stretches Si–O"}, {"frequency_cm-1": 1037, "symmetry": "A1 (∥ c)", "relative_intensity": 42, "raman_active": true, "kinetic_energy": "O 60%, Si 39%", "motion": "stretches Si–O"}]}, "structure": {"cell": {"a": 8.552, "c": 5.214}, "sites": [["Ba", "4c", 0.1731, 0.6731, 0], ["Ti", "2a", 0, 0, 0.4596], ["Si", "4c", 0.3719, 0.8719, 0.4831], ["O", "2a", 0, 0, 0.7833], ["O", "2b", 0.5, 0, 0.3673], ["O", "4c", 0.3736, 0.8736, 0.7884], ["O", "8d", 0.0772, 0.2073, 0.3518]], "relaxed_in": "r²SCAN", "starting_structure": "a measured one from the Crystallography Open Database"}, "ground_state": {"method": "r²SCAN", "program": "dft", "energy_above_hull_meV_per_atom": 0, "magnetic_order": "none"}, "notes_on_the_results": {"notes": ["The second strongest line, at 373 cm⁻¹, is 98% as strong as the strongest, so a small error could make them change places.", "The Born charges, as means over directions and each element's atoms, are 2.73 for Ba, 3.96 for Ti, 3.23 for Si and −1.98 for O. A line's dipole needn't follow from the mean Born charges, since their principal values run from −3.36 to −1.08 for O."]}, "run_times": {"this_property": ["r²SCAN DFPT Γ-point phonons, permittivity and Born charges with their ground state (26 atoms, 24 k-points, further k-points of its own for the field's response): 98 s on 16 vCPUs (AMD EPYC)."]}}